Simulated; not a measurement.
{"step": "Ru(acac)2(CO)* → Ru(acac)(CO)* + acac*", "abbreviations": {"acac": "acetylacetonate, C5H7O2"}, "face": "RuAl(110)", "about": "Part of a network of reactions for the thermal atomic layer deposition of RuAl on itself. The slab was cut from the crystal at rev-vdW-DF2's lattice (a = 2.993 Å), and is 6.3 Å thick, with its lowest 50% of atoms held and Al and Ru outermost. In rev-vdW-DF2 its surface energy is 42% above that of the lowest face that was tried, (100), at chemical potentials midway between those of the film's equilibria with its two neighbouring solids. In rev-vdW-DF2's tests of this slab with Cl, CO and an adatom, a finer k-mesh than the energies' moved an energy of adsorption by up to 0.007 eV (0.4%), a wider cell (where the site was the same) by 0.01 eV (0.6%), and more held layers by 0.05 eV (2.7%), where the percentages are of those energies' mean size. The clean slab has no moment in rev-vdW-DF2, but r²SCAN+rVV10 has a magnetic state that is 1 meV an atom lower, which isn't used.", "method": "Plane-wave PAW DFT in our DFT code. rev-vdW-DF2 made the structures and vibrations, from starts that learned potentials proposed, and r²SCAN+rVV10, optB88-vdW and RPBE are single points on those structures. optB88-vdW is close kin to rev-vdW-DF2, so their agreement shows little, and RPBE has no dispersion, so it binds large fragments too weakly. A star marks what is adsorbed. Each fragment is alone in its cell on a clean face, where a film that grows is crowded and rough. Energies are electronic, with no zero-point energy unless they say so. The slab is Al56Ru56, with its lowest 56 atoms held, in a cell of 1.77 nm² by 25 Å, with a dipole correction. Its k-mesh is 2×2 shifted for structures and 3×3 shifted for energies, which are extrapolated from a Gaussian smearing of 0.2 eV. Each energy had a search for lower electronic states. rev-vdW-DF2's also tested for a magnet, and the other methods have spin only where it found one. Wavenumbers are with the slab held still, so by the reduced mass the stretch of a bond to one of its atoms is too low, by up to about half where that atom is much the lighter. Reactants and products are each at their lowest found, and apart, from runs that aren't among those timed here. Atoms count as bonded within 1.22 times the sum of their covalent radii plus 0.1 Å, and hollows of different stacking aren't told apart.", "search": "The learned potential PET-MAD began 32 scans, and refined the lowest, which it also tried at 24 other places. Another learned potential climbed from 32 copies of the lowest tops. DFT tried 1 of the lowest paths, and a lower one may exist. Moves between sites and conformers are taken to be faster than the step. One calculator jumped between all these structures, which is the likely cause of any warning on its trajectory's energy.", "known_errors": ["Against 15 barriers of small molecules on Ru, Rh, Ir and NiAl, derived from measurements (three are those of functionals that match molecular beams, one of them RPBE), the mean absolute error was 0.41 eV (46% of the mean size) in rev-vdW-DF2, 0.50 (55%) in r²SCAN+rVV10, 0.35 (39%) in optB88-vdW and 0.16 (18%) in RPBE. On average rev-vdW-DF2 put the 7 from the gas 0.56 eV (77%) too low, the 5 splittings on the surface 0.29 eV (31%) too low and the 3 recombinations 0.28 eV (22%) too high. In rev-vdW-DF2, 29 differences between them of over 0.2 eV (0.87 on average) were 58% off, and 86% had the right sign. So rev-vdW-DF2 missed our pass mark (0.2 eV and 25%, with differences under 50% off and 85% right in sign). RPBE met it. Trends between faces are barely tested. No measured case had a halogen, a precursor or a large ligand, or was on Mo or a silicide.", "In all 26 whole reactions that were checked against tabulated enthalpies (of metal halides, carbonyls and RuO₄), all four methods put the way from the gaseous precursor to the film too far uphill, by a mean 1.6 to 1.9 eV a molecule (47% to 57% of the mean size). Their spread doesn't show this error, and how it's shared among the steps is unknown.", "A random 162 steps were searched again on PET-MAD alone, about three times as hard and from another seed. In rev-vdW-DF2 its top was over 0.1 eV lower (about 14% of a typical barrier) in 24, and that much higher in 11. Only 10 of the lower ones were converged saddles that lead to the products, and those were at most 0.5 eV lower.", "As a test of the program alone, VASP made r²SCAN+rVV10 single points on the same structures for 1099 steps of smaller fragments without spin. Its barriers differed from our DFT code's by a mean 0.004 eV (0.6% of their mean size), and by at most 0.03."], "outcome": "The top is a saddle that was converged on DFT's forces, with a negative curvature along its mode. DFT relaxations from its two sides gave the structures before and after it. Those could stop at 0.05 eV/Å, so either may be a shelf and no true minimum.", "top_above_the_reactants_eV": {"rev-vdW-DF2": 0.26, "r²SCAN+rVV10": 0.36, "optB88-vdW": 0.25, "RPBE": 0.19, "range": "0.17 eV, 64% of their mean size (0.11 eV without RPBE)"}, "reaction_energy_eV": {"rev-vdW-DF2": -0.56, "r²SCAN+rVV10": -0.53, "optB88-vdW": -0.45, "RPBE": -0.52, "range": "0.11 eV, 21% of their mean size (0.11 eV without RPBE)", "signs": "agree"}, "rates": {"about": "By transition-state theory, at kT/h over the highest in free energy of the top and the two sides, with no tunnelling, diffusion or count of equivalent paths. Where two fragments meet, a constant is per site, and is to be multiplied by both coverages. The adsorbate's atoms vibrate harmonically on a rigid slab, with imaginary modes and those under 50 cm⁻¹ raised to that, which understates the entropy of what is loosely bound.", "°C": [200, 300, 400], "forward": {"rev-vdW-DF2_zero_point_change_to_the_top_eV": -0.02, "rev-vdW-DF2_prefactor_over_the_top_at_300_°C_per_s": "8.1e+12", "log10_rate_constant_per_s": {"rev-vdW-DF2": [10.3, 10.7, 11.1], "r²SCAN+rVV10": [9.2, 9.9, 10.3], "optB88-vdW": [10.4, 10.8, 11.2], "RPBE": [11.0, 11.4, 11.6], "range": [1.8, 1.5, 1.3], "range_without_RPBE": [1.2, 0.9, 0.9]}}, "backward": {"rev-vdW-DF2_zero_point_change_to_the_top_eV": 0.0, "rev-vdW-DF2_prefactor_over_the_top_at_300_°C_per_s": "8.0e+13", "log10_rate_constant_per_s": {"rev-vdW-DF2": [5.1, 6.7, 7.8], "r²SCAN+rVV10": [4.3, 6.1, 7.3], "optB88-vdW": [6.3, 7.7, 8.7], "RPBE": [6.3, 7.7, 8.6], "range": [2.0, 1.6, 1.4], "range_without_RPBE": [2.0, 1.6, 1.4]}}}, "in_rev-vdW-DF2": {"apart": {"Ru(acac)2(CO)*": "Ru to 1 Al and 2 Ru; C to 1 Ru (×6); O to 1 Al (×2); O to 2 Al and 1 Ru", "Ru(acac)(CO)*": "Ru to 2 Al and 2 Ru; C to 1 Ru (×3); O to 1 Ru; O to 1 Al and 1 Ru", "acac*": "C to 1 Ru (×3); O to 1 Al; O to 1 Al and 1 Ru"}, "along_the_path": {"before": {"eV_against_the_top_on_the_structures_mesh": -0.27, "parting_Ru1–O21_Å": 2.27, "bonded": "Ru to 1 Al and 2 Ru; C to 1 Ru (×6); O to 1 Al (×2); O to 2 Al and 1 Ru"}, "top": {"eV_against_the_top_on_the_structures_mesh": 0.0, "parting_Ru1–O21_Å": 2.98, "bonded": "Ru to 1 Al and 2 Ru; C to 1 Ru (×6); O to 1 Al; O to 2 Al; O to 1 Al and 1 Ru"}, "after": {"eV_against_the_top_on_the_structures_mesh": -0.52, "parting_Ru1–O21_Å": 3.67, "bonded": "Ru to 1 Al and 2 Ru; C to 1 Ru (×5); O to 2 Al and 1 Ru; O to 1 Al and 1 Ru"}}, "at_the_top": {"bonds_to_the_slab_Å": {"Ru1–Ru(s)": [2.41, 2.79], "Ru1–Al(s)": [2.59], "C8–Ru(s)": [2.29], "C10–Ru(s)": [2.17], "O15–Al(s)": [1.99], "C20–Ru(s)": [2.2], "O21–Al(s)": [1.99, 2.12], "C22–Ru(s)": [2.22], "C24–Ru(s)": [2.14], "O29–Al(s)": [1.94], "O29–Ru(s)": [2.17], "C30–Ru(s)": [1.95]}, "own_bonds_Å": {"C2–C6": 1.5, "Ru1–O7": 2.05, "C6–O7": 1.28, "C6–C8": 1.44, "C8–C10": 1.44, "C10–C11": 1.51, "Ru1–O15": 2.0, "C10–O15": 1.42, "C16–C20": 1.5, "C20–O21": 1.42, "C20–C22": 1.43, "C22–C24": 1.48, "C24–C25": 1.51, "C24–O29": 1.37, "Ru1–C30": 2.1, "C30–O31": 1.19}, "bader_charge_e": -2.63, "bader_charges_e": {"Ru1": 0.55, "C2": 0.01, "C6": 0.76, "O7": -1.1, "C8": -0.14, "C10": 0.35, "C11": 0.03, "O15": -1.13, "C16": 0.04, "C20": 0.35, "O21": -1.31, "C22": -0.12, "C24": 0.45, "C25": 0.03, "O29": -1.23, "C30": 0.68, "O31": -1.11}, "work_function_eV": {"clean": 4.91, "with_it": 4.25}, "d_band_centre_of_the_bonded_atoms_when_clean_eV": -0.83, "largest_move_of_a_slab_atom_Å": 0.3, "wavenumbers_cm-1": "78i 60 67 79 83 93 106 123 133 150 156 170 183 191 207 217 224 232 239 243 256 267 277 292 295 319 349 370 376 389 415 422 425 433 448 500 505 555 565 583 634 661 758 771 805 815 869 898 930 964 987 989 996 998 1007 1010 1061 1073 1161 1185 1227 1228 1246 1339 1346 1347 1352 1377 1380 1404 1406 1410 1412 1418 1420 1428 1429 1450 1751 2773 2905 2909 2923 2935 2961 2994 3002 3015 3018 3024 3031 3033 3041", "structure_Å": "Ru1 0.00 0.00 1.97; C2 4.02 0.35 3.56; H3 4.03 1.43 3.35; H4 3.97 0.21 4.65; H5 4.95 -0.11 3.18; C6 2.80 -0.28 2.94; O7 1.73 0.42 2.98; C8 2.91 -1.63 2.44; H9 3.81 -2.13 2.79; C10 1.80 -2.49 2.10; C11 1.65 -3.81 2.82; H12 2.61 -4.33 2.92; H13 0.94 -4.48 2.28; H14 1.22 -3.63 3.82; O15 0.50 -1.94 1.95; C16 -0.48 4.81 3.02; H17 0.54 4.97 2.61; H18 -0.38 4.21 3.95; H19 -0.91 5.78 3.27; C20 -1.36 4.06 2.05; O21 -0.81 2.84 1.60; C22 -2.78 4.22 2.11; H23 -3.12 5.09 2.68; C24 -3.80 3.15 2.03; C25 -4.82 3.06 3.13; H26 -4.32 2.79 4.08; H27 -5.33 4.03 3.27; H28 -5.57 2.30 2.90; O29 -3.35 1.94 1.57; C30 -2.03 -0.54 2.01; O31 -2.54 -0.68 3.08; Al(s) 0.46 -1.61 -0.01; Ru(s) 0.59 1.04 -0.12; Ru(s) -1.96 -0.61 0.07; Ru(s) 2.95 -2.33 0.26; Ru(s) -2.05 4.72 0.07; Al(s) 0.43 3.65 0.07; Al(s) -1.94 1.94 0.24; Ru(s) -4.49 2.94 0.02"}}, "notes": ["Whatever has over nine atoms other than H is in a wider cell than the rest. Each energy is taken against its own cell's clean slab."], "run_times": ["a search for a fragment's poses with the learned potential PET-MAD (143 atoms): 1,176 s on 16 vCPUs (Intel Xeon).", "a search for a step's saddles with the learned potential PET-MAD (143 atoms): 2,197 s on 16 vCPUs (AMD EPYC).", "rev-vdW-DF2 search for a saddle and its ends in our DFT code, with the learned potential PET-MAD choosing the steps (143 atoms): 1,921 s on 16 vCPUs (Intel Xeon).", "rev-vdW-DF2 relaxation of a slab in our DFT code (112 atoms): 59 s on 16 vCPUs (Intel Xeon).", "rev-vdW-DF2 single point on a slab in our DFT code, with a search for lower electronic states, 3 runs (112 to 143 atoms): 43 to 1,091 s each on 16 vCPUs (AMD EPYC, Intel Xeon).", "r²SCAN+rVV10 single point on a slab in our DFT code, with a search for lower electronic states, 2 runs (112 to 143 atoms): 177 to 439 s each on 16 vCPUs (AMD EPYC).", "optB88-vdW single point on a slab in our DFT code, with a search for lower electronic states, 2 runs (112 to 143 atoms): 145 to 302 s each on 16 vCPUs (Intel Xeon).", "RPBE single point on a slab in our DFT code, with a search for lower electronic states, 2 runs (112 to 143 atoms): 69 to 185 s each on 16 vCPUs (AMD EPYC, Intel Xeon).", "searches for saddles and their ends with a learned potential, and not DFT (143 atoms): 42 s on one shared H100.", "rev-vdW-DF2 force constants of an adsorbate by finite differences in our DFT code, 6 runs (143 atoms): 706 to 3,324 s each on 16 vCPUs (AMD EPYC, Intel Xeon)."]}